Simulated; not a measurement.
{"formula": "K2CdSn", "space_group": "Cmcm", "property": "lattice thermal conductivity", "of": {"temperature_K": 600}, "method": {"name": "the phonons' Boltzmann equation with three-phonon, four-phonon and isotope scattering, and wave-like tunnelling between branches, on forces from r²SCAN", "program": "The DFT code, phono3py 4.13 and FourPhonon 1.3, with our own scripts for the force constants", "known_error": "In our tests near 300 K, some in PBEsol, crystals that were too anharmonic for this method or had imaginary modes came out at 0.3 to 4 times the measured value."}, "notes": ["The crystal is taken as perfectly ordered, and any mixing of its elements on one kind of site, as in a solid solution, would usually lower the conductivity, and greatly if their masses differ widely.", "Wavevectors q are in the reciprocal axes of the conventional cell.", "The values leave out spin–orbit coupling.", "The remaining notes are on the crystal's structure and ground state.", "The crystal's relaxation began in space group Ama2 with 8 atoms in the primitive cell, and ended within 0.03 Å of the higher symmetry of space group Cmcm."], "caution": "Some of these results are doubtful; see the notes after them.", "values": {"conductivity_W_per_m_K": null}, "structure": {"cell": {"a": 10.928, "b": 8.58, "c": 6.457}, "sites": [["K", "8g", 0.172, 0.3567, 0.25], ["Cd", "4a", 0, 0, 0], ["Sn", "4c", 0, 0.7364, 0.25]], "relaxed_in": "r²SCAN", "starting_structure": "a calculated one from the Materials Project"}, "ground_state": {"method": "r²SCAN", "program": "dft", "energy_above_hull_meV_per_atom": 0, "magnetic_order": "none"}, "notes_on_the_results": {"notes": ["The conductivity isn't settled, since in displacements as large as thermal motion's at 600 K the cubic forces are 37.4% of the harmonic ones, and we trust force constants of the lattice at rest only up to 30%. The fitted force constants give no imaginary phonon.", "Its phonons' widths are on average 8.9% of their frequencies, where we trust this perturbation theory only up to 8%. Without four-phonon scattering, whose calculated rates are unsure once they are so high, the mean width would be 5.8%. The solution itself came to 0.41 W/(m K), as a mean over directions. That and the figures below may be far off, and count as no values. In our tests, crystals that were too anharmonic mostly came out at 0.4 to 0.9 times their measured conductivities, but CuI at 4 times. The force constants were fitted to the forces in 140 randomly displaced supercells, without the long-range forces of Born charges, for which the crystal's gap in r²SCAN is too narrow.", "By direction, the solution came to 0.34 W/(m K) along a, 0.40 along b and 0.49 along c.", "The heat capacity is 1.09 MJ/(m³ K). In displacements as large as classical thermal motion's, the cubic forces are 37% of the harmonic ones. The strongest bonds set that figure, which says little of a loosely held atom. Over all the modes, most of which carry little heat, the phonons' widths are on average 8.9% of their frequencies, and would be 5.8% without four-phonon scattering. Four-phonon collisions make 19% of the scattering of those that carry the heat.", "Half of the heat is carried by phonons below 26 cm⁻¹, and nine tenths below 84, in a spectrum that reaches 193 and whose widest gap runs from 132 to 152. Half is carried by free paths of over 6.3 nm, in modes that hold 1.2% of the heat capacity. Half is carried by phonons that are faster than 1.5 km/s, and half by those that live longer than 3.7 ps. These medians follow whichever modes still carry the heat, so more scattering can raise them.", "By frequency, in steps of 20 cm⁻¹ from zero, the shares of the heat are 36, 40, 6, 6, 6 and 3%, with 3% above 120. By branch, counted from the lowest at each wavevector, the first 6 carry 26, 29, 25, 1, 1 and 1%, and the other 18 together 18%.", "These are the 8 modes with the largest shares of the heat on this mesh of 1,386 wavevectors, each with its number of equivalent wavevectors, its frequency, speed and lifetime, and their joint share: branch 3 at q = (1/7, 0, 0), ×2, 13 cm⁻¹, 2.9 km/s, 21 ps, 2.0%; branch 3 at q = (0, 1/9, 0), ×2, 13 cm⁻¹, 2.9 km/s, 21 ps, 2.0%; branch 2 at q = (0, 1/9, 0), ×2, 9 cm⁻¹, 2.1 km/s, 37 ps, 1.9%; branch 3 at q = (1/7, 1/9, 1/11), ×8, 22 cm⁻¹, 2.8 km/s, 6.7 ps, 1.8%; branch 2 at q = (1/7, 1/9, 1/11), ×8, 14 cm⁻¹, 2.1 km/s, 12 ps, 1.8%; branch 3 at q = (0, 0, 1/11), ×2, 13 cm⁻¹, 2.6 km/s, 19 ps, 1.6%; branch 2 at q = (0, 0, 1/11), ×2, 10 cm⁻¹, 2.1 km/s, 29 ps, 1.6%; branch 1 at q = (1/7, 1/9, 0), ×4, 11 cm⁻¹, 1.9 km/s, 21 ps, 1.5%. The modes nearest Γ also stand for the longer waves that the mesh misses, so their shares, and those of the lowest frequencies, depend on the mesh. The four-phonon rates are sampled at random, so the lifetime and share of a mode that is scattered mostly that way can be far off.", "It would be 21% higher without four-phonon scattering, the same with one isotope of each element, and the same by relaxation times. Tunnelling between modes gives 24% of it, or 0.10 W/(m K), which is left out of the shares of the heat above. Our own correction for the longest sound waves, which phono3py's mesh samples poorly, gives 8% of the conductivity. In grains of 100 nm, whose walls scatter every phonon, it is 0.37 W/(m K), or 90% as much. That includes 0.10 W/(m K) of tunnelling, which was calculated again with the walls' scattering added to the modes' widths. Of the heat in those grains, tunnelling aside, half is carried below 29 cm⁻¹ and nine tenths below 89, and the lowest three branches carry 76%. With tunnelling, the conductivity within such a grain is 0.30 W/(m K) along a, 0.35 along b and 0.45 along c. Tunnelling isn't calculated again for the mean values without four-phonon scattering and with one isotope of each element, but is held at 0.10 W/(m K).", "By the fitted force constants, the lowest optical mode at Γ is 48 cm⁻¹, moving the atoms mostly along a, with 100% of its kinetic energy on Cd; and the lowest mode of the waves that double the cell, at the zone-boundary point q = (1, 0, 0), is 29 cm⁻¹, moving the atoms mostly along b, with 46% of its kinetic energy on Cd and 45% on Sn. Under 40 cm⁻¹ the fit can be off by tens of cm⁻¹, and can hide a weak instability. A mode can be low because its atoms are heavy, so these shares needn't show which atom is held most loosely.", "At 600 K its phonons are strongly damped. Heat then also shifts their frequencies, which is left out, and can change the value by a third or more.", "A separate calculation of its harmonic spectrum, by frozen waves, found no imaginary mode at its own wavevectors.", "The remaining notes are on the crystal's structure and ground state.", "Learned potentials relaxed some other structures of this formula and put them higher, and DFT didn't calculate them, so one may still be lower.", "In r²SCAN, a gap as narrow as this crystal's is often half the real one, or less."]}, "run_times": {"this_property": ["Drawing of randomly displaced supercells: 2 s on 4 vCPUs (AMD EPYC).", "r²SCAN single point, 144 runs: from 14 s (24 atoms, 24 k-points) to 69 s (40 atoms, 36 k-points) on 16 vCPUs (AMD EPYC), summing to 62 min.", "phono3py and FourPhonon, phonon Boltzmann transport with three-phonon scattering and randomly sampled four-phonon processes, after a fit of force constants to given forces (8 atoms, 1,386 three-phonon q-points): 4.0 min on 16 vCPUs (Intel Xeon).", "Together these used 18 vCPU-hours."]}}